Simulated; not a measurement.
{"formula": "LaRhC2", "space_group": "Amm2", "property": "plasma frequency and Fermi velocity", "method": {"name": "r²SCAN", "program": "The DFT code and BoltzTraP2 26.3.1", "known_error": "In our tests on 28 metals, its plasma frequencies missed the measured ones by 13% in the median and were mostly too high, most of all in the magnets Fe and FeSn, at 1.7 and 2.6 times the measured."}, "notes": ["BoltzTraP2 interpolated the bands from 3789 irreducible k-points. The sums over the Fermi surface are at 300 K, without spin–orbit coupling. The plasma frequency is Drude's, unscreened. All electrons are taken to have one mean free path λ, which isn't calculated. Correlations that make electrons heavier are left out."], "structure": {"cell": {"a": 3.827, "b": 4.717, "c": 6.672}, "sites": [["La", "2a", 0, 0, 0], ["Rh", "2b", 0.5, 0, 0.3766], ["C", "4e", 0.5, 0.142, 0.6837]], "relaxed_in": "r²SCAN", "starting_structure": "a calculated one from the Alexandria database"}, "values": {"plasma_frequency_eV": 1.54, "rms_fermi_velocity_1e5_m_per_s": 3.03, "resistivity_times_mean_free_path_1e-16_ohm_m2": 65.6, "lowest_plasma_frequency_eV": 1.31, "highest_plasma_frequency_eV": 1.67, "resistivity_times_mean_free_path_along_best_axis_1e-16_ohm_m2": 59.5, "resistivity_times_mean_free_path_along_worst_axis_1e-16_ohm_m2": 80.3}, "ground_state": {"method": "r²SCAN", "program": "dft", "energy_above_hull_meV_per_atom": 22, "magnetic_order": "none"}, "notes_on_the_results": {"notes": ["The plasma frequency is 1.67 eV along b, 1.60 along a and 1.31 along c, with a root mean square of 1.54. On their own k-mesh, these sums have 0.15 states per eV and atom at the Fermi level.", "The resistivity times λ is 59.5 × 10⁻¹⁶ Ω m² along b, 60.6 along a and 80.3 along c, with a harmonic mean of 65.6.", "The remaining notes are on the crystal's structure and ground state.", "The crystal lies 22 meV per atom above another structure of this formula, one from the Materials Project in space group P4_1."]}, "run_times": {"this_property": ["r²SCAN single point with band energies, 5 runs (4 atoms, 720 k-points): from 13 s (bands at 214 k-points) to 18 s (bands at 320 k-points) on 4 vCPUs (AMD EPYC), summing to 83 s.", "r²SCAN single point with band energies, 2 runs (4 atoms, 720 k-points): 10 s (bands at 1,437 k-points) and 13 s (bands at 3,789 k-points) on 16 vCPUs (AMD EPYC).", "BoltzTraP2, band interpolation and Boltzmann transport, 3 runs (4 atoms, 2 bands): from 2 s (214 irreducible k-points) to 12 s (1,437 irreducible k-points) on 4 vCPUs (AMD EPYC), summing to 17 s.", "BoltzTraP2, band interpolation and Boltzmann transport (4 atoms, 2 bands, 3,789 irreducible k-points): 53 s on 32 vCPUs (AMD EPYC).", "Together these used 41 vCPU-minutes."]}}